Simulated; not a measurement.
{"formula": "C14H28Cu2O20", "space_group": "P-1", "property": "magnetic ordering temperature, exchange couplings and magnons", "method": {"name": "r²SCAN+rVV10 fit to collinear orders' energies, with a classical Monte Carlo", "program": "The DFT code and UppASD 6.0.2", "known_error": "Our tests had too few crystals with such spins to give its error."}, "notes": ["These values belong to the calculated collinear order, which may well not be the real one, and another order would have others.", "The couplings are from the energies of collinear orders, with the relaxed crystal held. 18 runs were made, in cells of up to 128 atoms. The k-meshes have 12 to 24 points.", "This fit gave KCuF₃ five times its measured temperature, so with spins on Cu its temperatures may be far too high.", "The model leaves out anisotropy, which can hold a collinear order against a small gain.", "The Curie–Weiss temperature is much rougher than an ordering temperature, and can have the wrong sign where couplings compete.", "A coupling's neighbours are the number of such pairs that an atom of its first site has, on average.", "With the same couplings, quantum spins S would have mean-field and Curie–Weiss temperatures (S + 1)/S times as large as these classical ones.", "The remaining notes are on the crystal's structure and ground state.", "r²SCAN binds monovalent Cu in oxides too weakly against divalent Cu and the metal, by about 0.1 eV for each Cu atom in our test against measurement. So it makes Cu₂O unstable against CuO and Cu, though the real one is stable.", "Without a U, the gap in r²SCAN+rVV10 of a compound with moments on an open d shell can be several times too narrow.", "r²SCAN+rVV10 can choose the wrong magnetic order, or give one to a crystal that really has none."], "caution": "Some of these results are doubtful; see the notes after them.", "values": {"curie_temperature_K": null, "mean_field_temperature_K": null, "curie_weiss_temperature_K": -2.2, "model_keeps_the_order": false, "magnon_bandwidth_meV": null, "mean_spins_with_what_they_induce_μB": {"Cu": 1.0}, "chief_couplings": [{"pair": "Cu–Cu", "distance_Å": 4.96, "neighbours": 1, "J_meV": -0.21}, {"pair": "Cu–Cu", "distance_Å": 5.08, "neighbours": 1, "J_meV": -0.03}, {"pair": "Cu–Cu", "distance_Å": 7.17, "neighbours": 2, "J_meV": -0.18}, {"pair": "Cu–Cu", "distance_Å": 8.14, "neighbours": 2, "J_meV": 0.01}]}, "structure": {"cell": {"a": 7.166, "b": 8.143, "c": 9.439, "alpha": 83.87, "beta": 79.03, "gamma": 76.42}, "sites": [["Cu", "2i", 0.2109, 0.2045, 0.4143], ["H", "2i", -0.0373, 0.6109, 0.9186], ["H", "2i", 0.0736, 0.7248, 0.7169], ["H", "2i", 0.0886, 0.8919, 0.6164], ["H", "2i", 0.1034, 0.4938, 0.8058], ["H", "2i", 0.2105, 0.4931, 0.2719], ["H", "2i", 0.3107, 0.6398, 0.8959], ["H", "2i", 0.3469, 0.2575, 0.8649], ["H", "2i", 0.3882, 0.6719, 0.0303], ["H", "2i", 0.409, 0.113, 0.1005], ["H", "2i", 0.3806, 0.3609, 0.1839], ["H", "2i", 0.3429, 0.4696, 0.6151], ["H", "2i", 0.464, 0.58, 0.3202], ["H", "2i", 0.4845, 0.6919, 0.5875], ["H", "2i", 0.4694, 0.8485, 0.4678], ["C", "2i", 0.0178, 0.9588, 0.069], ["C", "2i", 0.1092, 0.1446, 0.8572], ["C", "2i", 0.1137, 0.2109, 0.7031], ["C", "2i", 0.1788, 0.983, 0.126], ["C", "2i", 0.2649, 0.8718, 0.2458], ["C", "2i", 0.2527, 0.1764, 0.9222], ["C", "2i", 0.287, 0.0957, 0.0561], ["O", "2i", 0.0534, 0.7817, 0.6213], ["O", "2i", 0.0956, 0.5864, 0.8679], ["O", "2i", 0.1166, 0.363, 0.6696], ["O", "2i", 0.132, 0.1027, 0.6099], ["O", "2i", 0.2501, 0.3751, 0.2486], ["O", "2i", 0.2912, 0.7139, 0.2363], ["O", "2i", 0.3222, 0.9397, 0.3383], ["O", "2i", 0.4156, 0.6789, 0.9251], ["O", "2i", 0.4313, 0.5159, 0.6566], ["O", "2i", 0.4725, 0.2001, 0.4461]], "relaxed_in": "r²SCAN+rVV10", "starting_structure": "a measured one from the Crystallography Open Database"}, "ground_state": {"method": "r²SCAN+rVV10", "program": "dft", "energy_above_hull_meV_per_atom": 99, "magnetic_order": "ferromagnetic", "kind_of_order_is_decided_in_this_method": false}, "notes_on_the_results": {"notes": ["They are fitted to E = −Σ J e·e over pairs of unit vectors, so a positive J favours parallel spins. There are 7 couplings, out to 8.7 Å, which take in those of longer bonds. Of the couplings, 3 are too small to tell from none, and taken as none. The fit misses the energies by 0.01 meV per spin, where those energies span 0.58 meV per spin. One of the orders lies 0.56 meV per spin below the calculated order.", "All of one atom's couplings add up to: Cu −0.58 meV.", "Cooled in UppASD, the model ends in a spiral or canted state, 0.57 meV per spin below this order. In that state the Cu–Cu pairs at 4.96 Å that are parallel in this order have a mean cosine of −1.00, and the Cu–Cu pairs at 7.17 Å that are parallel in this order have a mean cosine of −1.00.", "In a classical Monte Carlo (UppASD) the cooled state orders at 0.53 K, against 2.1 K in mean field. Since that state isn't the collinear order that was calculated, neither of its temperatures is given as a value. In one direction its order has next to no stiffness, since its layers or chains are hardly coupled or since couplings cancel, and a lone layer or chain of such spins never quite orders. So the Monte Carlo's figure is only an estimate: the temperature at which the order spreads across the finite sample that was simulated, or across one of its layers. Whether and where the real crystal orders would depend on its anisotropy and on quantum fluctuations, which are left out.", "The remaining notes are on the crystal's structure and ground state.", "The crystal's relaxation moved far from the starting structure.", "Its volume ends 11% smaller than in the measured structure from which it began. The calculation leaves out thermal and zero-point expansion.", "The magnetic order is undecided, since the lowest states are too close to rank with confidence.", "The gap depends on the order: in r²SCAN+rVV10 and on the same k-points, another state, with opposed spins and no net moment, has a gap that is 0.09 eV wider."]}, "run_times": {"this_property": ["r²SCAN+rVV10 single point, 18 runs (spin-polarised): from 21 s (64 atoms, 24 k-points) to 51 s (128 atoms, 12 k-points) on 16 vCPUs (AMD EPYC), summing to 10 min.", "UppASD, classical Heisenberg Monte Carlo temperature scan with the model's ground state (2 spins and 6 couplings per cell, supercells of some thousands of spins): 48 s on 16 vCPUs (AMD EPYC).", "Together these used 3.0 vCPU-hours."]}}